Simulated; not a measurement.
{"film": "amorphous In–Ga oxide (In:Ga = 3:1)", "defect": "one added H", "method": "Plane-wave PAW DFT in VASP 6.6.1, with the potentials In_d, Ga_d_GW, Zn, O and H, at 450 eV, in a periodic amorphous cell of about 72 metal atoms, made self-consistent at the one k-point (¼, ¼, ¼). Each run begins with a rough one in PBEsol, which in a charged cell gives a BRMIX warning, as it starts from neutral atoms. Every run is a single point at a structure that r²SCAN relaxed in our DFT code, in a cell that a learned potential had quenched. A defect's structure is a minimum from a search about one site. It needn't be the lowest there, nor its charge the stable one. The cell has one defect for about 100 O, and a uniform background cancels any charge. Its O are matched to the perfect film's by the least movement, which also names any vacant site, and a distance from the defect is from the nearest of that site and its H. r²SCAN and LAK are meta-GGAs, and HSE06 is a screened hybrid. A shift is a core electron's binding energy, as XPS sees it, less its element's mean in the perfect cell. An initial-state shift has no hole, and is that of the depth of r²SCAN's 1s level, for the metals too. A shift with the hole comes from the cost in total energy of taking an electron from one atom's O 1s, In 3d, Ga 2p or Zn 2p shell and out of the cell, while the valence electrons relax, without spin, and the atoms and the other core electrons are held. That cost less the 1s level's depth is set against its mean over eight O, or two atoms of that metal, drawn at random from the perfect cell, and the difference is added to the initial-state shift. A defect's cell is aligned with the perfect one on the levels of the half of the atoms that lie furthest from the defect. The atoms described are any hydroxyl's O, the nearest metal to any H on metal and, where electrons are trapped, the nearby metal or pair of metals whose spheres gain most s electrons in r²SCAN. Beside an H, those must also match the metals that hold the electrons in our DFT code. If that leaves no O or no metal, the most changed one is added, which is that within 4 Å whose 1s level the defect moves most, up or down. In, Ga and Zn count as bonded to O within 2.65, 2.35 and 2.5 Å, and to H within 2.45, 2.2 and 2.25, and H to O within 1.3.", "film's_making": "The film is modelled by 8 cubic, periodic and stoichiometric cells of 180 atoms, with no surface and no hydrogen of their own. A learned potential cooled each from a melt, at 10 K/ps from 1,900 to 700 K, at no pressure. r²SCAN relaxed the cells to zero pressure, though a cube keeps a shear stress of about 1 GPa, and aged them: it put a vacancy (neutral, and +2) or a proton at each O, or a hydride beside each metal atom, relaxed, undid that and relaxed again, and kept any form that was over 0.04 eV lower with no O–O or metal–metal bond. A wider search can still find lower ones. A sputtered or ALD film isn't made so, and its structure may differ.", "known_errors": "An initial-state shift can have the wrong sign beside a defect: in our first 450 or so defects, r²SCAN's hole added 0.4 to 1.0 eV at a hydroxyl, and took 0.3 to 1.0 eV from a metal with trapped electrons, 0.2 ± 0.1 from a hydride's metal and 0.1 ± 0.2 from an O beside a vacancy. Beside a charged defect that was alone, with no free carriers, the shifts would be roughly 0.2 eV higher for each positive charge and lower for each negative one, which can be 100% of them, and that isn't added. The few drawn atoms leave the zero of the shifts with a hole unsure by about 0.04 eV, or 8% of a shift of 0.5 eV. In five defects' cells, a cutoff of 600 eV or four k-points moved r²SCAN's shifts by at most 0.01 eV, or 2% of their mean size. Between gases, such shifts were within about 5% of those of PySCF with all electrons, though each metal had only two or three gases. No larger cell was tried, and no second code has repeated a film.", "lab_check": "Against hydroxyls' measured O 1s shifts in eight crystalline hydroxides and oxyhydroxides, r²SCAN's were 14% (0.16 eV) off on average, mostly too small, which passes our bar of 25%. LAK's and HSE06's were 12% off. In amorphous InGaZnO₄, ZnGa₂O₄ and ZnAl₂O₄, seven separations of O 1s from a metal's line, less the same in that metal's own oxide, were 92% (0.23 eV) off in r²SCAN, which misses that bar, though the sources themselves scatter by 0.1 to 0.3 eV. The shifts of metal–metal bonds in GaSe and InSe had the right sign and were 33% too small, but are too few for a test. No shift at a vacancy or a hydride was checked.", "series": "XPS shifts: added H atoms in amorphous In–Ga oxide (In:Ga = 3:1)", "cell": {"name": "cell 1, site 98", "atoms_with_no_defect": "In54 Ga18 O108", "side_Å": 13.27, "film's_density_g/cm³": 6.51}, "charge": "−1", "hydrogen_is": "a hydroxyl", "atoms_within_4_Å_of_the_defect_or_described_below,_by_their_numbers_in_this_cell,_xyz_in_Å": "H 180: 0.00 0.00 0.00; O 179: 0.10 -0.29 0.92; O 112: -1.11 -0.20 -2.26; In 24: -0.73 -2.26 1.15; O 171: 2.61 -0.12 -0.43; In 21: 2.13 0.20 1.56; O 123: -2.44 -1.21 0.27; O 170: -0.07 2.37 -1.46; O 98: 1.39 2.17 1.29; O 80: 0.63 -2.98 -0.26; In 27: -2.64 0.45 1.74; Ga 57: -0.22 1.25 -2.94; In 28: 2.20 -2.03 -1.40; O 158: -2.95 1.48 -0.19; In 29: 1.90 2.75 -0.75; In 9: -3.12 -0.28 -1.47; O 152: -1.67 -1.17 2.83; O 103: -1.21 1.76 2.88; Ga 64: -0.06 3.03 2.06; In 52: -0.06 0.12 3.82; O 157: 1.02 -1.84 -3.22; In 20: -1.92 3.24 -0.82; In 22: 1.82 -2.37 3.68", "about_this_form": ["In r²SCAN this form's highest filled level lies over the conduction edge or within 0.3 eV of it, so in a larger cell the band may take its electrons.", "Its H is bonded as at charge +1, and metals nearby trap the two further electrons. Except in Ga-rich films with no In, such forms nearly always lie over their site's form at +1 in HSE06, even with the Fermi level at the conduction edge."], "atoms": [{"line": "O 1s of atom 179", "is": "a hydroxyl's O", "neighbours_(and_how_many_O_each_metal_has)": "In at 2.15 Å (6 O), In at 2.19 Å (5 O); H at 0.972 Å", "from_the_defect_Å": 0.97, "in_the_perfect_film": "In at 2.08 Å (5 O), In at 2.17 Å (5 O), In at 2.22 Å (7 O), In at 2.28 Å (6 O)", "moved_from_there_Å": 1.99, "initial-state_shift_in_r²SCAN_eV": 0.34, "of_which_the_change_from_the_perfect_film_eV": 0.0, "shift_with_the_hole_eV": {"r²SCAN": 0.94, "LAK": 1.03, "HSE06": 0.88}}, {"line": "In 3d of atom 52", "is": "a metal with a share of the trapped electrons", "neighbours": "O at 2.15, 2.18, 2.21 and 2.29 Å; nearest metal In at 3.12 Å", "from_the_defect_Å": 3.82, "in_the_perfect_film": "O at 2.08, 2.09, 2.13, 2.17 and 2.29 Å; nearest metal In at 3.29 Å", "moved_from_there_Å": 0.3, "s_electrons_gained_in_r²SCAN": 0.12, "initial-state_shift_in_r²SCAN_eV": 0.42, "of_which_the_change_from_the_perfect_film_eV": 0.06, "shift_with_the_hole_eV": {"r²SCAN": -0.26, "LAK": -0.28, "HSE06": -0.32}}, {"line": "In 3d of atom 22", "is": "a metal with a share of the trapped electrons", "neighbours": "O at 2.15, 2.15, 2.16, 2.30 and 2.44 Å; nearest metal In at 3.12 Å", "from_the_defect_Å": 4.74, "in_the_perfect_film": "O at 2.11, 2.13, 2.13, 2.22, 2.34, 2.55 and 2.60 Å; nearest metal In at 3.25 Å", "moved_from_there_Å": 0.26, "s_electrons_gained_in_r²SCAN": 0.07, "initial-state_shift_in_r²SCAN_eV": 0.17, "of_which_the_change_from_the_perfect_film_eV": 0.19, "shift_with_the_hole_eV": {"r²SCAN": -0.41, "LAK": -0.46, "HSE06": -0.48}}], "other_atoms_within_4_Å": {"columns": "the atom (and its neighbours), its distance from the defect in Å, its initial-state shift in r²SCAN, and the change in that from the perfect film, in eV", "rows": ["O 112 (In2Ga) 2.53 -0.44 0.13", "In 24 (6 O) 2.64 -0.53 -0.32", "O 171 (In3) 2.65 -0.16 -0.12", "In 21 (5 O) 2.65 0.04 0.33", "O 123 (In4) 2.74 -0.26 -0.20", "O 170 (In2Ga) 2.78 -0.01 0.16", "O 98 (In2Ga) 2.88 -0.04 -0.04", "O 80 (In3) 3.06 -0.49 -0.07", "In 27 (6 O) 3.19 0.42 -0.01", "Ga 57 (4 O) 3.20 -0.17 0.10", "In 28 (6 O) 3.31 -0.50 0.09", "O 158 (In4) 3.31 -0.07 -0.06", "In 29 (5 O) 3.42 0.16 0.00", "In 9 (6 O) 3.46 -0.23 0.05", "O 152 (In4) 3.49 -0.11 -0.03", "O 103 (In3Ga) 3.58 0.60 -0.12", "Ga 64 (4 O) 3.66 -0.10 0.01", "O 157 (In4) 3.85 -0.23 -0.01", "In 20 (6 O) 3.85 -0.30 0.04"]}, "initial-state_shifts_in_r²SCAN_of_the_cell's_107_O_other_than_a_hydroxyl's": {"mean_change_from_the_perfect_film_of_the_10_within_4_Å_eV": -0.04, "greatest_eV": {"here": 1.07, "at_the_same_sites_in_the_perfect_film": 1.23}, "number_over_+0.8_eV": {"here": 4, "at_the_same_sites_in_the_perfect_film": 3}}, "rough_addition_to_the_shifts_beside_the_defect_if_it_were_alone,_with_no_background_or_free_carriers,_as_a_point_charge_in_the_film's_calculated_static_permittivity_eV": -0.17, "mean_seconds_for_one_hole_on_16_vCPUs,_with_the_last_two_starting_from_r²SCAN's_orbitals": {"the start in PBEsol": 246, "r²SCAN": 374, "LAK": 538, "HSE06": 2332}, "run_times": ["r²SCAN ground state, with core levels and field gradients, in VASP, 2 runs (180 to 181 atoms): 640 to 933 s each on 16 vCPUs (AMD EPYC, Intel Xeon).", "single points with a core hole in r²SCAN, then LAK, then HSE06, in VASP, 3 runs (181 atoms): 2,443 to 4,344 s each on 16 vCPUs (AMD EPYC, Intel Xeon).", "LAK ground state, with core levels and field gradients, in VASP (181 atoms): 1,084 s on 16 vCPUs (AMD EPYC).", "HSE06 ground state, with core levels and field gradients, in VASP (181 atoms): 3,561 s on 16 vCPUs (AMD EPYC)."]}